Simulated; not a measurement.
{"formula": "La2FeSbO7", "space_group": "Imma", "property": "orbital make-up of the electronic states", "method": {"name": "r²SCAN+U (U = 2.5 eV on Fe), with Löwdin's projections of the states", "program": "our DFT code", "known_error": "In our tests on eleven compounds of Cr to Ni, VASP's U, which acts on other orbitals than our DFT code's, gave the d states 1 to 9 points more of the valence edge, in one made the lowest empty state another band's, and moved the d states' centre up by up to 0.4 eV and the anion's p down by up to 0.6 in the five where those were compared, while another choice of orbitals often changes a share by 10 to 60% of itself."}, "notes": ["Our DFT code projects the states on free atoms' orbitals, made orthogonal by Löwdin's method, and our own script averages over energy, so counts and shares are approximate.", "A shell's centre is the mean energy of the middle 80% of its filled states, over all its element's atoms, and its marks are the means around their 10% and 90% points. Its count includes its share of the bonds, so a formally empty shell has one too.", "What a shell has below the lowest energy that is counted, as in the 2s bands of N, O and F, is left out, so its count can be short.", "Energies are from the valence-band top, and states are counted down to −12 eV, or −17 for Sb 5s. A shell may have gaps between its marks, so its centre is a mean and needn't be a level. Weight in a distant band can pull a mark far out, and the centre too.", "The U lowers the filled states of the shell that it acts on and raises the empty ones, so these figures depend on its size.", "The shares of the highest filled and the lowest empty state are means over any states that are degenerate with them. Those within 0.3 eV can differ, since a flatter band nearby can outweigh that state.", "The rest of the states lies in shells that aren't named, such as most elements' outer s, or in no orbital, as between the atoms. Most metals' empty p shells aren't projected on, so their neighbours' counts and shares take in part of that weight.", "The d shell of La is wide enough to take in part of the neighbours' states, so its weight in the filled states can be too high.", "The f shell of La is empty in the free atom, so its count is mixed in from other states, and its weight in the filled states depends much on the projection.", "These states are calculated without spin–orbit coupling, which would split Sb 5p.", "The remaining notes are on the crystal's structure and ground state.", "In our tests on oxides, the gap in r²SCAN with a U missed measured ones by 0.5 eV on average, and was about as often too wide as too narrow.", "r²SCAN+U can choose the wrong magnetic order, or give one to a crystal that really has none."], "values": {"filled_shells": {"La 5d": {"electrons_per_atom": 1.1, "centre_eV": -3.04, "lower_mark_eV": -4.7, "upper_mark_eV": -1.4}, "La 4f": {"electrons_per_atom": 0.2, "centre_eV": -2.14, "lower_mark_eV": -3.9, "upper_mark_eV": -0.9}, "Fe 3d": {"electrons_per_atom": 5.6, "centre_eV": -5.66, "lower_mark_eV": -6.6, "upper_mark_eV": -1.8}, "Sb 5s": {"electrons_per_atom": 0.7, "centre_eV": -8.34, "lower_mark_eV": -9.5, "upper_mark_eV": -5.3}, "Sb 5p": {"electrons_per_atom": 1.1, "centre_eV": -5.02, "lower_mark_eV": -6.8, "upper_mark_eV": -3.2}, "O 2p": {"electrons_per_atom": 4.9, "centre_eV": -2.58, "lower_mark_eV": -5.2, "upper_mark_eV": -0.9}}, "shares_within_0.3_eV_of_the_valence_band_top_percent": {"O 2p": 77, "Fe 3d": 15, "La 5d": 2, "La 4f": 1, "the rest": 4}, "shares_within_0.3_eV_of_the_conduction_band_bottom_percent": {"Fe 3d": 87, "O 2p": 6, "Sb 5s": 3, "La 5d": 1, "La 4f": 1, "the rest": 2}, "shares_of_the_highest_filled_state_percent": {"O 2p": 79, "Fe 3d": 13, "La 5d": 2, "La 4f": 1, "the rest": 4}, "shares_of_the_lowest_empty_state_percent": {"Fe 3d": 70, "Sb 5s": 10, "O 2p": 9, "La 5d": 3, "the rest": 8}}, "structure": {"cell": {"a": 7.45, "b": 7.532, "c": 10.566}, "sites": [["La", "4a", 0, 0, 0], ["La", "4c", 0.25, 0.25, 0.25], ["Fe", "4d", 0.25, 0.25, 0.75], ["Sb", "4b", 0, 0, 0.5], ["O", "4e", 0, 0.25, 0.1262], ["O", "4e", 0, 0.25, 0.4282], ["O", "4e", 0, 0.25, 0.8298], ["O", "16j", 0.1957, 0.0422, 0.6241]], "relaxed_in": "r²SCAN+U (U = 2.5 eV on Fe)", "starting_structure": "a guess, made by putting other elements into another crystal's structure, and relaxing or resizing it with learned potentials"}, "ground_state": {"method": "r²SCAN+U", "program": "our DFT code", "energy_above_hull_meV_per_atom": 18, "magnetic_order": "antiferromagnetic"}, "run_times": {"this_property": ["Our DFT code, r²SCAN+U single point with density of states (22 atoms, 4×4×4 k-mesh, 9×9×9 k-mesh for the density of states, spin-polarised): 99 s on 16 vCPUs (AMD EPYC)."]}}